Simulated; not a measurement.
{"formula": "BaNiIrO6", "space_group": "P312", "property": "barrier to an ion's migration", "of": {"ion": "O", "charge": -2, "mechanism": "vacancy", "path": "the easiest"}, "method": {"name": "a search for hops in the learned potential PET-OMat, which gave no path to be calculated in r²SCAN+U (U = 2.4 eV on Ni)", "program": "UPET 0.3.1 and ASE 3.30", "known_error": "For doubly charged ions in magnets we have compared only two barriers with measurements, and r²SCAN+U was within the measured range for Co in CoO, and 0.4 eV above it for Ni in NiO, where half of that came from a saddle that ended in a higher electronic state."}, "notes": ["Within one search, any second potential only recalculates the energies, with no atom moved, and its figures aren't given here.", "The values leave out spin–orbit coupling.", "The remaining notes are on the crystal's structure and ground state.", "The magnetic orders were compared without spin–orbit coupling, which is strong on Ir, and can change which is lowest.", "r²SCAN+U can choose the wrong magnetic order, or give one to a crystal that really has none."], "caution": "Some of these results are doubtful; see the notes after them.", "values": {"barrier_eV": null}, "structure": {"cell": {"a": 5.035, "c": 5.815}, "sites": [["Ba", "1a", 0, 0, 0], ["Ni", "1d", "1/3", "2/3", 0.5], ["Ir", "1f", "2/3", "1/3", 0.5], ["O", "6l", 0.3713, -0.0082, 0.6799]], "relaxed_in": "r²SCAN+U (U = 2.4 eV on Ni)", "starting_structure": "a calculated one from the Alexandria database"}, "ground_state": {"method": "r²SCAN+U", "program": "dft", "energy_above_hull_meV_per_atom": 64, "magnetic_order": "antiferromagnetic"}, "notes_on_the_results": {"notes": ["No barrier is given, since the perfect crystal is unstable in the learned potential PET-OMat: relaxed from small random shifts, its atoms end up to 0.5 Å from their sites, and its energy falls by 9 meV per atom, which is too far for the search to follow hops between those sites. That rests on structures that the potential relaxed and DFT didn't.", "The remaining notes are on the crystal's structure and ground state.", "In its magnetic order, a distortion shifts atoms by up to 0.01 Å, which is averaged out in the structure that is given.", "The crystal has moments on Ir, which has no U, and in our tests on such compounds the gap in r²SCAN+U was typically a third of HSE06's."]}, "run_times": {"this_property": ["The learned potential PET-OMat, relaxations and nudged elastic bands for a vacancy's hops, unfinished (71 atoms): 21 s on 16 vCPUs (AMD EPYC)."]}}